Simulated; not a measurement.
{"material": "amorphous SiO₂/largely crystalline HfO₂ with an oxide layer of 75% W and 25% Ce", "family": "dipole layers between amorphous silica and largely crystalline hafnia", "design": {"dopant": "W", "codopant": "Ce", "share": 25}, "added_cations_1e14_per_cm2": {"Ce": 1.81, "W": 5.44}, "method": "Learned potentials made this structure. NEP89 quenched the two films, and PET-MAD relaxed them, and then, with every mass set to 25 u, melted the middle of the stack at 5000 K, held it at 3200 K for 4.5 ps, cooled it to 1400 K in 9 ps and then to 100 K, and relaxed it. r²SCAN at 500 eV (PAW, Γ point, dipole correction) then relaxed it for up to 12 steps, towards 0.12 eV/Å. Atoms tagged 0 stayed where the potentials put them, and those tagged 2 moved as one body. The undoped stacks' and crystalline oxides' values were calculated beforehand in the DFT code, with the same PAW files. A threshold shift is the vacuum step of a blank, which is the same stack with a layer of HfO₂, less this stack's.", "check_against_measurements": "This method missed its check: for six elements, differences between mean shifts were 0.32 V off, where 0.25 was allowed and predicting no change gives 0.44. That supports a large change's direction, and not its size. The other quantities are unchecked. No measured shift was compared for Ce. No measured shift was compared for W.", "limits": "There is no silicon channel, gate metal or fixed charge, and the layer was put at the interface by hand. The potentials have no explicit long-range electrostatics. PET-MAD's energies favour large dipoles more than r²SCAN's do, so it probably exaggerates differences between layers. The slab's free faces can set its gap. The melt's height is fixed by an assumed volume for each oxide, which the added thickness mostly repeats.", "note": "This is one small glass. Its step scatters from glass to glass by 0.6 to 1.2 V, depending on the layer, so only the mean of many is a prediction. A state's shares are as the DFT code divides it among the atoms, and another division would give other shares.", "zero_of_the_shifts": "The blank only adds HfO₂ to HfO₂, which should shift nothing, yet its vacuum step lies 0.26 ± 0.05 V from that of the stack with no layer, for an unknown cause. So the zero of these shifts is unsure by about that much, and those from the blank were mostly more negative than the measured ones.", "threshold_shift_of_all_cells_V": {"mean": -0.38, "standard_error": 0.066, "cells": 123, "mean_from_the_stack_with_no_layer": -0.108}, "r2SCAN": {"vacuum_step_hafnia_less_silica_eV": -1.401, "slab_gap_eV": 1.299, "highest_filled_state_shares": {"Si": 0.0, "O": 0.96, "Hf": 0.04, "W": 0.0, "Ce": 0.0}, "lowest_empty_state_shares": {"Si": 0.0, "O": 0.05, "Hf": 0.0, "W": 0.0, "Ce": 0.95}, "threshold_shift_V": -0.574, "largest_force_left_eV_per_angstrom": 0.526, "dopants": {"Ce": {"effective_coordination_number": 5.16, "oxygen_bond_angstrom": 2.266, "share_of_its_oxygens_on_Si": 0.17, "share_of_its_oxygens_on_Hf": 0.67}, "W": {"effective_coordination_number": 4.56, "oxygen_bond_angstrom": 1.84, "share_of_its_oxygens_on_Si": 0.16, "share_of_its_oxygens_on_Hf": 0.4}}, "Si_O_Si_bridges": 44, "oxygens_on_one_Si": 8, "O_O_bonds": 0}, "structure_from_the_learned_potentials": {"cell_angstrom": [10.5, 10.5, 31.0], "elements": "Si Si O O O Si O Si Si O O Si O O Si O O O O O O Si O O Si Si Si Si O O O Si O O O O Si O Si O O O O O Si O O O Si O O Si O Si O O Si O O O Si O Si O O O O O Si O Si O O O O Hf O Hf O Hf O O Hf O Hf Hf O O Hf O O O Hf O Hf O Hf O O O Hf O Hf O Hf Hf O Hf O O O O O O O O O O O O Hf O O O O Hf Hf O O Hf O O O Hf Hf Hf O Hf O O Hf O O O O W O O O O O O O W Ce O O W O W O O O O W W O O O O O O Ce O", "tags": "011011000100011110110110101111011001110111111100100100111010000011000100212111112222122221121212211111221112212111212121221212121222212221112211111111111111111111111111111111", "positions_angstrom": [[5.265, 9.789, 6.469], [7.568, 5.757, 9.562], [1.602, 8.858, 14.142], [4.364, 3.748, 6.874], [8.621, 5.161, 10.656], [1.645, 5.005, 12.668], [2.082, 4.79, 7.524], [4.171, 7.804, 8.482], [0.012, 1.104, 7.196], [3.806, 10.063, 12.172], [4.382, 6.175, 8.202], [0.307, 8.926, 6.204], [2.952, 1.602, 7.679], [4.006, 3.903, 16.662], [9.108, 9.123, 11.318], [9.224, 0.236, 11.104], [6.948, 7.245, 13.433], [5.263, 8.869, 7.846], [9.726, 2.82, 11.177], [8.02, 1.296, 15.575], [6.665, 4.502, 8.994], [3.728, 8.583, 11.504], [1.806, 2.939, 9.411], [0.81, 10.486, 6.307], [1.611, 2.229, 14.036], [8.231, 9.89, 6.441], [1.122, 7.963, 12.882], [6.557, 7.606, 11.907], [3.214, 4.826, 12.228], [1.712, 1.21, 12.753], [0.596, 0.721, 8.694], [8.558, 1.698, 11.368], [6.536, 3.915, 15.899], [3.448, 6.298, 5.833], [4.139, 8.991, 5.543], [7.532, 8.89, 11.627], [2.99, 0.899, 11.81], [7.381, 2.178, 10.348], [2.056, 1.378, 9.012], [1.285, 6.406, 13.426], [9.43, 8.301, 9.97], [2.231, 8.033, 11.709], [6.674, 6.721, 10.532], [5.574, 5.373, 18.099], [9.986, 4.311, 10.571], [3.899, 2.208, 11.918], [1.498, 8.148, 5.413], [10.365, 4.466, 9.0], [7.895, 0.6, 14.094], [6.758, 9.815, 5.782], [2.825, 8.132, 7.624], [6.226, 3.204, 9.854], [8.307, 6.558, 8.294], [2.994, 7.885, 6.016], [3.984, 8.353, 9.944], [2.652, 0.594, 10.254], [4.394, 3.704, 12.228], [8.932, 0.849, 6.833], [10.177, 8.428, 12.34], [9.318, 9.075, 5.515], [3.603, 5.219, 7.094], [0.397, 2.699, 7.085], [4.455, 2.186, 7.48], [5.073, 0.924, 6.643], [5.497, 3.945, 11.101], [0.694, 4.99, 11.376], [5.297, 2.321, 8.879], [10.45, 8.149, 7.622], [1.056, 3.74, 8.194], [4.969, 7.821, 12.153], [9.045, 8.014, 8.452], [8.076, 9.159, 7.874], [2.093, 5.593, 25.527], [3.952, 4.235, 19.992], [9.089, 5.593, 25.524], [9.222, 8.65, 20.159], [7.528, 9.787, 19.829], [3.879, 5.792, 21.437], [9.029, 0.374, 17.78], [7.318, 0.448, 21.445], [9.082, 2.784, 25.583], [2.088, 0.342, 25.533], [0.34, 1.634, 25.161], [0.344, 0.381, 23.578], [9.111, 3.164, 20.234], [9.096, 9.472, 24.064], [9.094, 0.344, 25.535], [0.339, 3.107, 23.775], [3.841, 6.883, 25.159], [9.067, 4.491, 21.915], [3.405, 6.712, 19.435], [5.591, 8.033, 25.586], [7.221, 5.862, 21.512], [5.586, 0.342, 25.52], [2.034, 8.368, 20.208], [7.349, 0.376, 23.577], [2.092, 4.22, 24.056], [0.203, 4.512, 19.951], [0.287, 2.035, 19.838], [5.319, 1.69, 21.302], [5.747, 3.235, 20.181], [1.093, 0.577, 17.277], [9.086, 4.218, 24.058], [7.327, 5.629, 23.577], [0.307, 5.848, 21.42], [3.864, 0.34, 21.501], [0.419, 6.443, 16.505], [5.584, 4.223, 24.06], [2.093, 2.785, 25.584], [8.827, 7.038, 21.341], [2.091, 8.035, 25.585], [8.166, 7.443, 15.417], [7.37, 4.57, 19.883], [5.64, 4.401, 21.952], [7.346, 8.353, 23.774], [6.8, 9.287, 16.527], [5.586, 5.591, 25.538], [9.086, 9.736, 21.937], [3.829, 0.374, 23.572], [3.603, 10.256, 16.666], [5.592, 9.464, 24.056], [5.584, 2.783, 25.584], [2.114, 9.641, 21.936], [3.842, 8.349, 23.767], [9.141, 1.747, 21.724], [3.836, 1.634, 25.153], [1.915, 3.265, 20.007], [3.838, 3.097, 23.759], [5.916, 2.834, 18.217], [7.34, 6.882, 25.161], [0.344, 8.353, 23.764], [0.346, 5.63, 23.572], [7.334, 3.103, 23.765], [0.401, 0.709, 21.46], [0.344, 6.887, 25.155], [2.093, 9.471, 24.058], [3.845, 5.626, 23.575], [9.927, 0.405, 15.958], [5.595, 9.785, 21.976], [10.309, 8.879, 16.283], [7.337, 1.636, 25.155], [9.096, 8.033, 25.587], [8.472, 3.13, 18.0], [6.576, 10.08, 13.977], [3.007, 1.834, 18.751], [7.147, 4.292, 17.533], [0.373, 7.279, 19.974], [8.277, 5.652, 17.21], [5.433, 1.482, 15.954], [2.179, 4.472, 18.274], [7.884, 1.652, 12.858], [2.02, 8.743, 18.101], [7.413, 1.915, 20.006], [6.518, 8.482, 14.929], [7.131, 0.784, 17.79], [2.262, 1.702, 21.409], [0.491, 1.781, 15.038], [3.679, 5.432, 18.109], [3.12, 2.228, 14.725], [4.71, 2.946, 15.379], [0.422, 9.798, 20.024], [4.857, 8.056, 15.11], [2.018, 4.436, 21.801], [2.212, 6.954, 21.683], [2.632, 0.19, 18.046], [9.388, 7.322, 16.733], [8.818, 7.878, 18.326], [9.202, 10.173, 14.178], [5.55, 6.86, 21.262], [3.37, 6.43, 16.688], [1.31, 3.763, 13.625], [3.463, 9.922, 19.71], [2.146, 8.141, 16.031], [5.104, 3.698, 13.696]]}, "structure_after_r2SCAN": {"cell_angstrom": [10.5, 10.5, 31.0], "elements": "Si Si O O O Si O Si Si O O Si O O Si O O O O O O Si O O Si Si Si Si O O O Si O O O O Si O Si O O O O O Si O O O Si O O Si O Si O O Si O O O Si O Si O O O O O Si O Si O O O O Hf O Hf O Hf O O Hf O Hf Hf O O Hf O O O Hf O Hf O Hf O O O Hf O Hf O Hf Hf O Hf O O O O O O O O O O O O Hf O O O O Hf Hf O O Hf O O O Hf Hf Hf O Hf O O Hf O O O O W O O O O O O O W Ce O O W O W O O O O W W O O O O O O Ce O", "tags": "011011000100011110110110101111011001110111111100100100111010000011000100212111112222122221121212211111221112212111212121221212121222212221112211111111111111111111111111111111", "positions_angstrom": [[5.265, 9.789, 6.469], [7.588, 5.746, 9.546], [1.474, 8.608, 14.348], [4.364, 3.748, 6.874], [8.626, 5.151, 10.652], [1.574, 4.823, 12.765], [2.082, 4.79, 7.524], [4.171, 7.804, 8.482], [0.012, 1.104, 7.196], [3.752, 9.986, 12.181], [4.382, 6.175, 8.202], [0.307, 8.926, 6.204], [2.952, 1.602, 7.679], [3.87, 3.386, 16.818], [9.233, 9.108, 11.313], [9.313, 0.225, 11.088], [7.172, 7.129, 13.325], [5.263, 8.869, 7.846], [9.683, 2.795, 11.194], [8.094, 0.921, 15.624], [6.665, 4.502, 8.994], [3.793, 8.494, 11.56], [1.804, 2.936, 9.413], [0.81, 10.486, 6.307], [1.541, 2.032, 14.069], [8.231, 9.89, 6.441], [1.164, 7.803, 12.979], [6.689, 7.618, 11.86], [3.161, 4.661, 12.398], [1.644, 1.104, 12.715], [0.596, 0.721, 8.694], [8.55, 1.637, 11.407], [6.404, 3.572, 16.145], [3.448, 6.298, 5.833], [4.139, 8.991, 5.543], [7.653, 8.904, 11.622], [2.961, 0.829, 11.806], [7.335, 2.159, 10.436], [2.056, 1.378, 9.012], [1.214, 6.229, 13.554], [9.479, 8.285, 9.955], [2.402, 7.796, 11.951], [6.713, 6.751, 10.484], [5.342, 4.765, 18.385], [9.978, 4.275, 10.577], [3.901, 2.11, 11.959], [1.498, 8.148, 5.413], [10.365, 4.466, 9.0], [7.921, 0.323, 14.108], [6.758, 9.815, 5.782], [2.825, 8.132, 7.624], [6.21, 3.203, 9.881], [8.307, 6.558, 8.294], [2.994, 7.885, 6.016], [3.941, 8.267, 9.978], [2.662, 0.577, 10.237], [4.394, 3.595, 12.314], [8.932, 0.849, 6.833], [10.332, 8.348, 12.265], [9.318, 9.075, 5.515], [3.603, 5.219, 7.094], [0.397, 2.699, 7.085], [4.455, 2.186, 7.48], [5.073, 0.924, 6.643], [5.438, 3.917, 11.134], [0.685, 4.907, 11.432], [5.297, 2.321, 8.879], [10.45, 8.149, 7.622], [1.056, 3.74, 8.194], [5.129, 7.879, 12.172], [9.045, 8.014, 8.452], [8.076, 9.159, 7.874], [1.865, 4.793, 25.747], [3.709, 3.472, 20.172], [8.861, 4.793, 25.744], [9.014, 7.909, 20.401], [7.414, 9.132, 20.008], [3.627, 5.014, 21.648], [9.186, -0.033, 17.744], [7.089, -0.288, 21.625], [8.854, 1.983, 25.803], [1.86, -0.458, 25.753], [0.112, 0.834, 25.381], [0.116, -0.419, 23.798], [8.884, 2.42, 20.484], [8.868, 8.672, 24.284], [8.866, -0.456, 25.755], [0.111, 2.307, 23.995], [3.613, 6.082, 25.38], [8.833, 3.717, 22.14], [3.177, 5.994, 19.669], [5.363, 7.232, 25.807], [6.973, 5.097, 21.755], [5.358, -0.458, 25.74], [1.812, 7.615, 20.39], [7.121, -0.425, 23.797], [1.864, 3.42, 24.276], [-0.019, 3.783, 20.172], [0.046, 1.304, 20.094], [5.09, 0.896, 21.401], [5.51, 2.49, 20.348], [1.48, -0.545, 16.792], [8.858, 3.418, 24.278], [7.099, 4.829, 23.798], [0.074, 5.104, 21.638], [3.646, -0.428, 21.744], [0.046, 5.853, 16.648], [5.356, 3.422, 24.28], [1.865, 1.985, 25.804], [8.591, 6.252, 21.521], [1.863, 7.235, 25.806], [7.689, 6.621, 15.612], [7.125, 3.858, 20.091], [5.425, 3.59, 22.15], [7.118, 7.553, 23.995], [7.007, 8.92, 16.478], [5.358, 4.79, 25.758], [8.874, 8.952, 22.162], [3.601, -0.427, 23.792], [4.236, 9.803, 17.403], [5.364, 8.664, 24.276], [5.356, 1.983, 25.804], [1.89, 8.865, 22.147], [3.614, 7.549, 23.987], [8.901, 0.966, 21.944], [3.608, 0.833, 25.374], [1.676, 2.539, 20.198], [3.61, 2.297, 23.979], [5.767, 2.198, 18.348], [7.112, 6.082, 25.382], [0.116, 7.553, 23.985], [0.118, 4.83, 23.793], [7.106, 2.303, 23.985], [0.195, -0.054, 21.674], [0.116, 6.086, 25.376], [1.865, 8.671, 24.278], [3.617, 4.826, 23.796], [10.046, -0.098, 15.894], [5.383, 9.025, 22.19], [9.91, 8.24, 16.193], [7.109, 0.836, 25.376], [8.868, 7.232, 25.807], [8.285, 2.553, 18.198], [6.626, 9.784, 14.016], [2.602, 1.096, 18.864], [6.937, 3.755, 17.849], [0.146, 6.536, 20.166], [8.082, 5.157, 17.686], [5.406, 1.162, 15.761], [1.942, 3.816, 18.454], [7.922, 1.443, 12.912], [1.95, 8.032, 18.251], [7.207, 1.216, 20.183], [6.546, 8.119, 14.9], [7.226, 0.297, 17.788], [2.061, 0.946, 21.584], [0.524, 1.452, 15.134], [3.427, 4.786, 18.257], [3.078, 2.059, 14.661], [4.674, 2.667, 15.402], [0.206, 9.054, 20.221], [4.899, 7.726, 15.09], [1.797, 3.666, 22.017], [1.964, 6.192, 21.888], [2.712, -0.575, 18.194], [8.997, 6.732, 16.868], [8.678, 7.525, 18.418], [9.25, 9.902, 14.095], [5.304, 6.082, 21.538], [3.073, 5.906, 16.939], [1.159, 3.571, 13.693], [3.231, 9.199, 19.942], [1.597, 7.492, 16.169], [5.129, 3.541, 13.778]]}, "run_times": ["melt and quench of 2 cells with the learned potential PET-MAD, 64 runs (174 atoms): 2,205 to 5,605 s each on 4 vCPUs (AMD EPYC, Intel Xeon).", "r²SCAN relaxation, 128 runs (174 atoms): 479 to 16,549 s each on 16 vCPUs (AMD EPYC, Intel Xeon).", "HSE06 single point, 4 runs (174 atoms): 662 to 1,140 s each on 16 vCPUs (AMD EPYC, Intel Xeon)."]}